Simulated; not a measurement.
{"formula": "Ac2SeO6", "space_group": "Fm-3m", "property": "relaxed structure and formation energy", "method": {"name": "r²SCAN", "program": "dft", "known_error": "On oxides and halides in our tests, it missed measured formation enthalpies by 0.07 eV per atom and volumes by 1% on average."}, "notes": ["The values with spin–orbit coupling rest on a further run, with no atom moved. All the others leave it out.", "The hull is built from a list of measured and predicted phases of these elements, in the same method. Most of those were relaxed by a learned potential and then loosely by DFT, which in a few left the potential's cell as it was.", "The formation energy is relative to fcc Ac, trigonal Se and O₂ molecules.", "Actinium has no stable isotope, so this crystal is radioactive.", "The gap in r²SCAN is typically 20 to 30% too narrow, by our tests."], "values": {"formation_energy_eV_per_atom": -2.539, "energy_above_hull_meV_per_atom": 37, "cohesive_energy_eV_per_atom": 5.5, "band_gap_eV": 3.47, "gap_is_direct": true, "least_direct_gap_eV": 3.47, "density_g_per_cm3": 8.64, "volume_Å3_per_atom": 13.43, "magnetic_order": "none", "formation_energy_with_spin_orbit_eV_per_atom": -2.532, "band_gap_with_spin_orbit_eV": 3.47, "least_direct_gap_with_spin_orbit_eV": 3.47, "dimensions_of_bonding": 3, "is_polar": false, "nearest_neighbours_Å": {"Se–O": 1.8, "Ac–O": 2.78}, "neighbours": {"Ac": "12 O at 2.78 Å [AcO₁₂ cuboctahedron]", "Se": "6 O at 1.80 Å [SeO₆ octahedron]", "O": "1 Se at 1.80 Å and 4 Ac at 2.78 Å"}, "shortest_distances_of_other_pairs_Å": {"Ac–Ac": 3.92}, "lowest_mixture_of_other_formulas": [{"formula": "Ac2(SeO3)2(SeO4)", "space_group": "C2/c", "share_of_atoms": 0.556, "formation_energy_eV_per_atom": -1.976, "structure_is_by_analogy": true}, {"formula": "Ac2O2(O2)", "space_group": "C2/m", "share_of_atoms": 0.444, "formation_energy_eV_per_atom": -3.087, "structure_is_by_analogy": true}], "energy_above_that_mixture_meV_per_atom": -70}, "structure": {"cell": {"a": 7.849}, "sites": [["Ac", "8c", 0.25, 0.25, 0.25], ["Se", "4a", 0, 0, 0], ["O", "24e", 0.2291, 0, 0]], "relaxed_in": "r²SCAN", "before_relaxation": {"source": "a calculated one from the Alexandria database", "space_group": "C2/m", "cell": {"a": 9.719, "b": 5.575, "c": 5.653, "beta": 125.45}, "sites": [["Ac", "4i", 0.2493, 0, 0.7494], ["Se", "2a", 0, 0, 0], ["O", "4i", 0.2292, 0, 0.2655], ["O", "8j", 0.0186, 0.2311, 0.7912]]}}, "notes_on_the_results": {"notes": ["DFT reaches this structure both by itself and after a learned potential has taken the relaxation's first steps. No distortion of lower symmetry was looked for, except any that an order of spins or orbitals brings, so the crystal may be unstable against one.", "The crystal's relaxation began in space group C2/m with 9 atoms in the primitive cell, and ended within 0.03 Å of the higher symmetry of space group Fm-3m.", "Through its 12 O, Ac shares faces with 6 Ac and 4 Se, and corners with 12 Ac. Through its 6 O, Se shares faces with 8 Ac.", "The crystal lies 37 meV per atom above another structure of this formula, one built by analogy with a form of La₂SO₆, in space group C2/c. That structure has a formation energy of −2.577 eV per atom and 15.7 Å³ per atom, and is listed with 18 atoms in its primitive cell. On its own mesh of k-points, that structure's gap is 3.6 eV in r²SCAN.", "The relaxed crystal is itself among the listed phases, one from Alexandria.", "No moments survive from a start with parallel spins.", "The band gap is direct, at Γ. The valence bands are as high at X, to within 0.01 eV."]}, "run_times": {"relaxation_and_ground_state": ["The learned potential PET-MAD, first guess at the structure, which DFT may not use (9 atoms): 15 s on 4 vCPUs (AMD EPYC).", "r²SCAN single point, 4 runs (9 atoms): from 5 s (4×4×4 k-mesh) to 31 s (4×4×4 k-mesh, spin-polarised) on 4 vCPUs, summing to 57 s.", "r²SCAN relaxation, 2 runs (9 atoms): 27 s (48 k-points, 6 steps) and 60 s (4×4×4 k-mesh, 12 steps) on 4 vCPUs (AMD EPYC).", "r²SCAN single point with band energies, 2 runs (9 atoms, 4×4×4 k-mesh): 6 s (bands at 6 k-points) and 10 s (bands at 33 k-points) on 4 vCPUs (Intel Xeon).", "r²SCAN+SOC single point with band energies (9 atoms, 4×4×4 k-mesh, bands at 6 k-points): 38 s on 4 vCPUs (Intel Xeon).", "Together these used 14 vCPU-minutes."]}}